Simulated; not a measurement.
{"material": "SnS on Sb₂Te₃", "family": "stacked monolayers of unlike semiconductors", "design": {"first": "Sb2Te3", "second": "SnS"}, "what": "The band offsets of one monolayer on another. The barrier for an electron is the second sheet's conduction edge less the first's, and for a hole the first's valence edge less the second's. Where a sheet's two faces are of different elements, the one named last faces the other sheet. A polar sheet's free structure may be given either way up. No sheet's stability was tested. Structures are Cartesian, in Å.", "method": "The programs are VASP 6.6.1 (our patched build r9) and our DFT code, both without spin polarisation. Each free sheet is relaxed in r²SCAN+rVV10 in VASP, within its structure type, after a rough relaxation in PBEsol. Its band edges against the vacuum are from HSE06 in VASP, plus a shift by spin–orbit coupling. Its r²SCAN edges, which are given for comparison, are also VASP's, without the coupling. For Sb₂Te₃, the spin–orbit shift is from r²SCAN in VASP. For SnS, the spin–orbit shift is from r²SCAN in VASP. A slightly strained common cell gives the spacing, the binding and the dipole that joining makes, which is added to the offsets. The stack is relaxed in r²SCAN+rVV10 in VASP, with no dipole correction, and then in our DFT code, with a dipole correction, to forces of 0.03 eV/Å. Its binding and dipole are from single points in r²SCAN+rVV10 in our DFT code, with a dipole correction and without spin–orbit coupling. The common cell stands for a twisted or incommensurate stack, on which the spacing and binding depend. The sheets' mixing of states and screening of each other are left out, as are excitons, and an alloy is one ordered cell. The check against measurements used only VASP, with spin–orbit shifts from r²SCAN, so the steps in our DFT code are untested against measurement.", "check_against_measurements": {"summary": "No barrier for electrons was scored against a measurement in this family. Five between dichalcogenides of Mo, W or Pt were missed by 0.07 eV on average (Baranowski 2017, Li 2021, Catanzaro 2023, Zhao 2024, Zhang 2025). The one that was found for another sheet, from MoS₂ into BN, is converted from two measurements for holes that disagree (Xing 2020, Huberich 2026), and the calculation is 1.3 eV under their mean. The barrier for holes failed its check, mostly through doubtful measurements that it missed by up to 2.8 eV, as from WSe₂ into SnS₂ (Zribi 2019). It was 0.4 to 0.5 eV too small into BN from three dichalcogenides (Ulstrup 2019, Sushko 2020, Magorrian 2022), and 0.4 too large from MoSe₂ into PbI₂ (Xiao 2020). From WS₂ into GaS it is 0.97 eV, against 0.58 for stoichiometric GaS and 0.92 for a sulphur-poor film (Lu 2021). The least change below is a guess from those misses. No binding energy was checked.", "properties": {"barrier for electrons": {"bar": "unchecked", "least_change_taken_as_resolved": "0.6 eV"}}, "failed": {"barrier for holes": "an error in a change of 1.12 eV, against a bar of 0.35 and 1.07 for predicting no change, mostly through three doubtful measurements among nine"}}, "caution": "Some of these results are doubtful; see the notes after them.", "first": {"name": "Sb2Te3", "formula": "Sb2Te3", "structure_type": "five planes, like Bi₂Te₃", "edges_against_the_facing_vacuum_eV": {"r2SCAN": {"valence": -5.108, "conduction": -4.169}, "HSE06": {"valence": -5.252, "conduction": -4.156}, "HSE06_with_spin_orbit_shift": {"valence": -5.186, "conduction": -4.468}}, "edges_in_this_cell's_zone": ["0.35 Å⁻¹ from Γ", "Γ"], "gap_eV": 0.718, "least_direct_gap_eV": 0.953, "vacuum_rise_from_far_to_facing_side_eV": 0.0, "before_relaxing": {"symbols": ["Te", "Sb", "Te", "Sb", "Te"], "cell": [[4.245, 0.0, 0.0], [-2.1225, 3.676278, 0.0], [0.0, 0.0, 19.66]], "positions": [[0.0, 0.0, 7.0], [0.0, 2.450852, 8.415], [2.1225, 1.225426, 9.83], [0.0, 0.0, 11.245], [0.0, 2.450852, 12.66]]}, "relaxed": {"symbols": ["Te", "Sb", "Te", "Sb", "Te"], "cell": [[4.262789, 0.0, 0.0], [-2.131394, 3.691684, 0.0], [0.0, 0.0, 21.381159]], "positions": [[0.0, 0.0, 7.0], [0.0, 2.461122, 8.701821], [2.131394, 1.230561, 10.690579], [-0.0, 0.0, 12.679337], [0.0, 2.461122, 14.381159]]}}, "second": {"name": "SnS", "formula": "SnS", "structure_type": "puckered, like black phosphorus", "edges_against_the_facing_vacuum_eV": {"r2SCAN": {"valence": -4.925, "conduction": -3.03}, "HSE06": {"valence": -5.128, "conduction": -2.912}, "HSE06_with_spin_orbit_shift": {"valence": -5.123, "conduction": -2.997}}, "edges_in_this_cell's_zone": ["0.56 Å⁻¹ from Γ", "0.66 Å⁻¹ from Γ"], "gap_eV": 2.126, "least_direct_gap_eV": 2.324, "vacuum_rise_from_far_to_facing_side_eV": -0.0, "before_relaxing": {"symbols": ["Sn", "S", "Sn", "S"], "cell": [[4.026, 0.0, 0.0], [0.0, 4.4408, 0.0], [0.0, 0.0, 16.5864]], "positions": [[0.0, 0.177632, 9.5864], [2.013, 2.042768, 9.5864], [2.013, 2.398032, 7.0], [0.0, -0.177632, 7.0]]}, "relaxed": {"symbols": ["Sn", "S", "Sn", "S"], "cell": [[3.966142, 0.0, 0.0], [0.0, 4.347258, 0.0], [0.0, 0.0, 16.953471]], "positions": [[0.0, 0.215361, 9.953471], [1.983071, 1.958268, 9.53263], [1.983071, 2.38899, 7.0], [0.0, 4.131897, 7.420841]]}}, "alignment": "type I, with both carriers lowest in Sb₂Te₃", "barriers_from_first_into_second_eV": {"electron": 1.406, "hole": 0.003}, "stack": {"principal_strains": [[0.0162, -0.01], [0.0104, -0.0155]], "spacing_A": 3.284, "rigid_binding_meV_per_A2": 18.72, "rise_of_second_sheet_by_the_dipole_eV": -0.065, "before_relaxing": {"symbols": ["Te", "Sb", "Te", "Sb", "Te", "Te", "Sb", "Te", "Sb", "Te", "Te", "Sb", "Te", "Sb", "Te", "Te", "Sb", "Te", "Sb", "Te", "Te", "Sb", "Te", "Sb", "Te", "Te", "Sb", "Te", "Sb", "Te", "Te", "Sb", "Te", "Sb", "Te", "Te", "Sb", "Te", "Sb", "Te", "Te", "Sb", "Te", "Sb", "Te", "Te", "Sb", "Te", "Sb", "Te", "Te", "Sb", "Te", "Sb", "Te", "Te", "Sb", "Te", "Sb", "Te", "Te", "Sb", "Te", "Sb", "Te", "Sn", "S", "Sn", "S", "Sn", "S", "Sn", "S", "Sn", "S", "Sn", "S", "Sn", "S", "Sn", "S", "Sn", "S", "Sn", "S", "Sn", "S", "Sn", "S", "Sn", "S", "Sn", "S", "Sn", "S", "Sn", "S", "Sn", "S", "Sn", "S", "Sn", "S", "Sn", "S", "Sn", "S", "Sn", "S", "Sn", "S", "Sn", "S"], "cell": [[15.317258, 0.0, 0.0], [-7.353818, 13.43651, 0.0], [0.0, 0.0, 28.30363]], "positions": [[-3.253388, 12.402932, 7.0], [-1.525091, 10.680303, 8.701821], [-3.897223, 9.991252, 10.690579], [-3.253388, 12.402932, 12.679337], [-1.525091, 10.680303, 14.381159], [0.847042, 11.369354, 7.0], [2.57534, 9.646726, 8.701821], [0.203208, 8.957674, 10.690579], [0.847042, 11.369354, 12.679337], [2.57534, 9.646726, 14.381159], [4.947472, 10.335777, 7.0], [6.67577, 8.613148, 8.701821], [4.303638, 7.924096, 10.690579], [4.947472, 10.335777, 12.679337], [6.67577, 8.613148, 14.381159], [9.047903, 9.302199, 7.0], [10.7762, 7.57957, 8.701821], [8.404068, 6.890519, 10.690579], [9.047903, 9.302199, 12.679337], [10.7762, 7.57957, 14.381159], [-2.168925, 8.268621, 7.0], [-0.440628, 6.545993, 8.701821], [-2.81276, 5.856941, 10.690579], [-2.168925, 8.268621, 12.679337], [-0.440628, 6.545993, 14.381159], [1.931505, 7.235044, 7.0], [3.659802, 5.512415, 8.701821], [1.28767, 4.823363, 10.690579], [1.931505, 7.235044, 12.679337], [3.659802, 5.512415, 14.381159], [6.031935, 6.201466, 7.0], [7.760233, 4.478837, 8.701821], [5.3881, 3.789786, 10.690579], [6.031935, 6.201466, 12.679337], [7.760233, 4.478837, 14.381159], [10.132365, 5.167888, 7.0], [11.860663, 3.44526, 8.701821], [9.488531, 2.756208, 10.690579], [10.132365, 5.167888, 12.679337], [11.860663, 3.44526, 14.381159], [-1.084463, 4.134311, 7.0], [0.643835, 2.411682, 8.701821], [13.588961, 1.72263, 10.690579], [-1.084463, 4.134311, 12.679337], [0.643835, 2.411682, 14.381159], [3.015968, 3.100733, 7.0], [4.744265, 1.378104, 8.701821], [2.372133, 0.689053, 10.690579], [3.015968, 3.100733, 12.679337], [4.744265, 1.378104, 14.381159], [7.116398, 2.067155, 7.0], [8.844695, 0.344527, 8.701821], [-0.881255, 13.091985, 10.690579], [7.116398, 2.067155, 12.679337], [8.844695, 0.344527, 14.381159], [11.216828, 1.033578, 7.0], [5.591307, 12.747459, 8.701821], [3.219175, 12.058407, 10.690579], [11.216828, 1.033578, 12.679337], [5.591307, 12.747459, 14.381159], [0.0, 0.0, 7.0], [-5.625521, 11.713881, 8.701821], [7.319605, 11.024829, 10.690579], [0.0, 0.0, 12.679337], [-5.625521, 11.713881, 14.381159], [2.691253, 12.375861, 18.350159], [3.210708, 9.798467, 18.771], [3.585079, 9.576588, 21.30363], [6.095394, 10.358322, 20.882789], [6.469766, 10.136443, 18.350159], [6.989221, 7.559049, 18.771], [7.363592, 7.33717, 21.30363], [9.873907, 8.118904, 20.882789], [10.248278, 7.897024, 18.350159], [10.767734, 5.319631, 18.771], [11.142105, 5.097752, 21.30363], [-1.664838, 5.879485, 20.882789], [-3.07812, 11.256152, 18.350159], [-2.558665, 8.678758, 18.771], [-2.184293, 8.456879, 21.30363], [0.326022, 9.238613, 20.882789], [0.700393, 9.016734, 18.350159], [1.219848, 6.43934, 18.771], [1.594219, 6.217461, 21.30363], [4.104534, 6.999195, 20.882789], [4.478906, 6.777315, 18.350159], [4.998361, 4.199922, 18.771], [5.372732, 3.978042, 21.30363], [7.883047, 4.759776, 20.882789], [8.257418, 4.537897, 18.350159], [8.776874, 1.960503, 18.771], [9.151245, 1.738624, 21.30363], [11.66156, 2.520358, 20.882789], [12.035931, 2.298479, 18.350159], [5.201568, 13.157595, 18.771], [5.575939, 12.935716, 21.30363], [15.440073, 0.28094, 20.882789], [-1.290467, 5.657606, 18.350159], [-0.771012, 3.080213, 18.771], [-0.396641, 2.858333, 21.30363], [2.113674, 3.640067, 20.882789], [2.488046, 3.418188, 18.350159], [3.007501, 0.840794, 18.771], [3.381872, 0.618915, 21.30363], [5.892187, 1.400649, 20.882789], [6.266558, 1.178769, 18.350159], [-0.567805, 12.037886, 18.771], [-0.193433, 11.816006, 21.30363], [2.316882, 12.59774, 20.882789], [-6.856633, 13.49557, 18.350159], [8.980081, 10.918177, 18.771], [9.354452, 10.696297, 21.30363], [-3.452491, 11.478031, 20.882789]]}, "relaxed": {"symbols": ["Te", "Sb", "Te", "Sb", "Te", "Te", "Sb", "Te", "Sb", "Te", "Te", "Sb", "Te", "Sb", "Te", "Te", "Sb", "Te", "Sb", "Te", "Te", "Sb", "Te", "Sb", "Te", "Te", "Sb", "Te", "Sb", "Te", "Te", "Sb", "Te", "Sb", "Te", "Te", "Sb", "Te", "Sb", "Te", "Te", "Sb", "Te", "Sb", "Te", "Te", "Sb", "Te", "Sb", "Te", "Te", "Sb", "Te", "Sb", "Te", "Te", "Sb", "Te", "Sb", "Te", "Te", "Sb", "Te", "Sb", "Te", "Sn", "S", "Sn", "S", "Sn", "S", "Sn", "S", "Sn", "S", "Sn", "S", "Sn", "S", "Sn", "S", "Sn", "S", "Sn", "S", "Sn", "S", "Sn", "S", "Sn", "S", "Sn", "S", "Sn", "S", "Sn", "S", "Sn", "S", "Sn", "S", "Sn", "S", "Sn", "S", "Sn", "S", "Sn", "S", "Sn", "S", "Sn", "S"], "cell": [[15.317258, 0.0, 0.0], [-7.353818, 13.43651, 0.0], [0.0, 0.0, 27.715779]], "positions": [[-3.311813, 12.480193, 7.04758], [-1.574155, 10.7571, 8.734914], [-3.933832, 10.025787, 10.733997], [-3.292138, 12.401658, 12.734061], [-1.540289, 10.670567, 14.421367], [0.792075, 11.46245, 7.050315], [2.532419, 9.719943, 8.743994], [0.186749, 9.012389, 10.726354], [0.83406, 11.388368, 12.741508], [2.571745, 9.646908, 14.428144], [4.900442, 10.43816, 7.051109], [6.629237, 8.685138, 8.747158], [4.276827, 7.97884, 10.708708], [4.940144, 10.349115, 12.738159], [6.654773, 8.567853, 14.419492], [8.995637, 9.379611, 7.038607], [10.728565, 7.65827, 8.709995], [8.357682, 6.937232, 10.726697], [9.027666, 9.297031, 12.712379], [10.79236, 7.551938, 14.383957], [-2.229253, 8.354449, 7.035856], [-0.472945, 6.628277, 8.729009], [-2.844786, 5.897671, 10.733082], [-2.178477, 8.282146, 12.686295], [-0.427021, 6.569901, 14.40052], [1.876226, 7.34486, 7.044828], [3.617255, 5.583443, 8.751455], [1.244534, 4.878793, 10.712258], [1.908439, 7.25149, 12.703371], [3.617948, 5.470069, 14.403465], [5.978561, 6.283884, 7.047309], [7.698708, 4.541868, 8.737166], [5.328685, 3.826167, 10.699587], [5.994488, 6.193034, 12.688189], [7.718209, 4.456587, 14.379758], [10.07991, 5.242887, 7.047233], [11.809651, 3.514964, 8.739797], [9.444978, 2.78398, 10.735135], [10.115637, 5.17177, 12.662843], [11.840624, 3.486576, 14.41258], [-1.138711, 4.227012, 7.054147], [0.602078, 2.486989, 8.742015], [13.542183, 1.763646, 10.763861], [-1.118043, 4.151409, 12.702684], [0.614666, 2.396446, 14.430604], [2.949803, 3.185256, 7.052603], [4.687827, 1.441633, 8.748694], [2.320211, 0.709168, 10.717311], [2.958798, 3.096136, 12.717161], [4.68355, 1.38306, 14.420001], [7.062399, 2.145343, 7.055013], [8.786462, 0.406976, 8.75351], [-0.925516, 13.117606, 10.718752], [7.071033, 2.059973, 12.717561], [8.781435, 0.363969, 14.447132], [11.168725, 1.118574, 7.060908], [5.540437, 12.814949, 8.745369], [3.191921, 12.108713, 10.756249], [11.193485, 1.048449, 12.741134], [5.575375, 12.738052, 14.453498], [-0.056635, 0.085279, 7.056848], [-5.677879, 11.78586, 8.744466], [7.29089, 11.055524, 10.735242], [-0.027161, 0.008467, 12.741523], [-5.639694, 11.70359, 14.440024], [2.788167, 12.289735, 17.688982], [3.271021, 9.726385, 18.104358], [3.620541, 9.50915, 20.652585], [6.142093, 10.292129, 20.288237], [6.523908, 10.099672, 17.735395], [7.061338, 7.516149, 18.146124], [7.396998, 7.30219, 20.710148], [9.920963, 8.075267, 20.371787], [10.238277, 7.865551, 17.803665], [10.833245, 5.269101, 18.114843], [11.210669, 5.048995, 20.662438], [-1.606544, 5.836865, 20.253664], [-3.043218, 11.209906, 17.648412], [-2.523794, 8.622409, 18.028446], [-2.130538, 8.422795, 20.580235], [0.374531, 9.186243, 20.166793], [0.749984, 8.955111, 17.620366], [1.248188, 6.378973, 17.9977], [1.619493, 6.164814, 20.552368], [4.139146, 6.940256, 20.222235], [4.564244, 6.762306, 17.682182], [5.073122, 4.168586, 18.027636], [5.384734, 3.92951, 20.599209], [7.918446, 4.708919, 20.389794], [8.303661, 4.51539, 17.84457], [8.864385, 1.918491, 18.111349], [9.208192, 1.662276, 20.657873], [11.719673, 2.462581, 20.31476], [12.06693, 2.196308, 17.771772], [5.277109, 13.06848, 18.171091], [5.663222, 12.863418, 20.70513], [0.183122, 0.230866, 20.209093], [-1.302461, 5.581687, 17.697461], [-0.730971, 3.005862, 18.057522], [-0.324637, 2.801046, 20.597963], [2.161304, 3.59665, 20.150881], [2.56492, 3.374831, 17.608019], [3.060191, 0.78758, 18.012206], [3.427345, 0.578413, 20.569612], [5.93456, 1.355963, 20.20772], [6.37268, 1.13414, 17.675759], [-0.509119, 11.982954, 18.024892], [-0.149888, 11.756209, 20.575685], [2.366679, 12.53163, 20.218662], [0.545312, -0.009749, 17.653177], [9.036018, 10.85393, 18.123462], [9.423721, 10.667739, 20.673515], [-3.39814, 11.43924, 20.207577]]}}, "notes_on_the_results": {"warnings": ["One barrier is too near zero for this method to settle the type of alignment."]}, "run_times": ["relaxation in r²SCAN+rVV10, in our DFT code (113 atoms): 193 s on 16 vCPUs (AMD EPYC).", "single point in r²SCAN+rVV10, in our DFT code, 3 runs (48 to 113 atoms): 26 to 154 s each on 16 vCPUs (AMD EPYC, Intel Xeon)."]}